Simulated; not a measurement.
{"formula": "NiV2O6", "space_group": "Pbcn", "property": "orbital make-up of the electronic states", "method": {"name": "r²SCAN+U (U = 2.4 eV on Ni and 1 eV on V), with Löwdin's projections of the states", "program": "our DFT code", "known_error": "In our tests on eleven compounds of Cr to Ni, VASP's U, which acts on other orbitals than our DFT code's, gave the d states 1 to 9 points more of the valence edge, in one made the lowest empty state another band's, and moved the d states' centre up by up to 0.4 eV and the anion's p down by up to 0.6 in the five where those were compared, while another choice of orbitals often changes a share by 10 to 60% of itself."}, "notes": ["Our DFT code projects the states on free atoms' orbitals, made orthogonal by Löwdin's method, and our own script averages over energy, so counts and shares are approximate.", "A shell's centre is the mean energy of the middle 80% of its filled states, over all its element's atoms, and its marks are the means around their 10% and 90% points. Its count includes its share of the bonds, so a formally empty shell has one too.", "What a shell has below the lowest energy that is counted, as in the 2s bands of N, O and F, is left out, so its count can be short.", "Energies are from the valence-band top, and states are counted down to −12 eV. A shell may have gaps between its marks, so its centre is a mean and needn't be a level. Weight in a distant band can pull a mark far out, and the centre too.", "The U lowers the filled states of the shell that it acts on and raises the empty ones, so these figures depend on its size.", "The shares of the highest filled and the lowest empty state are means over any states that are degenerate with them. Those within 0.3 eV can differ, since a flatter band nearby can outweigh that state.", "The rest of the states lies in shells that aren't named, such as most elements' outer s, or in no orbital, as between the atoms. Most metals' empty p shells aren't projected on, so their neighbours' counts and shares take in part of that weight.", "The remaining notes are on the crystal's structure and ground state.", "In our tests on oxides of divalent Mn or Ni, the gap in r²SCAN with a U was mostly too narrow, by up to 1.8 eV.", "r²SCAN+U can choose the wrong magnetic order, or give one to a crystal that really has none."], "caution": "The crystal's structure or ground state is in some doubt; see the notes after the results.", "values": {"filled_shells": {"Ni 3d": {"electrons_per_atom": 8.1, "centre_eV": -2.65, "lower_mark_eV": -5.4, "upper_mark_eV": -0.9}, "V 3d": {"electrons_per_atom": 2.8, "centre_eV": -3.61, "lower_mark_eV": -5.5, "upper_mark_eV": -1.2}, "O 2p": {"electrons_per_atom": 4.8, "centre_eV": -2.9, "lower_mark_eV": -5.3, "upper_mark_eV": -0.7}}, "shares_within_0.3_eV_of_the_valence_band_top_percent": {"O 2p": 80, "Ni 3d": 14, "V 3d": 5, "the rest": 2}, "shares_within_0.3_eV_of_the_conduction_band_bottom_percent": {"V 3d": 75, "O 2p": 16, "Ni 3d": 6, "the rest": 3}, "shares_of_the_highest_filled_state_percent": {"O 2p": 79, "Ni 3d": 16, "V 3d": 4, "the rest": 1}, "shares_of_the_lowest_empty_state_percent": {"V 3d": 74, "Ni 3d": 13, "O 2p": 10, "the rest": 3}, "other_spins_edge_below_the_valence_band_top_eV": 0.12, "other_spins_edge_above_the_conduction_band_bottom_eV": 0.08, "top_and_bottom_have_opposite_spins": true}, "structure": {"cell": {"a": 13.379, "b": 5.531, "c": 4.788}, "sites": [["Ni", "4c", 0, 0.1625, 0.25], ["V", "8d", 0.1618, 0.3191, 0.7443], ["O", "8d", 0.0829, 0.1254, 0.9003], ["O", "8d", 0.0966, 0.3945, 0.4389], ["O", "8d", 0.2463, 0.3668, 0.0913]], "relaxed_in": "r²SCAN+U (U = 2.4 eV on Ni and 1 eV on V)", "starting_structure": "a calculated one from the Materials Cloud three-dimensional crystals database, as copied in the data set Massive Atomic Diversity"}, "ground_state": {"method": "r²SCAN+U", "program": "our DFT code", "energy_above_hull_meV_per_atom": 7, "magnetic_order": "ferromagnetic", "kind_of_order_is_decided_in_this_method": false}, "notes_on_the_results": {"notes": ["The remaining notes are on the crystal's structure and ground state.", "The crystal lies 7 meV per atom above another structure of this formula, a measured one (COD 2002496) in space group P-1.", "The magnetic order is undecided, since the lowest states are too close to rank with confidence."]}, "run_times": {"this_property": ["Our DFT code, r²SCAN+U single point with density of states (36 atoms, 90 k-points, 600-point k-mesh for the density of states, spin-polarised): 5.2 min on 16 vCPUs (AMD EPYC)."]}}